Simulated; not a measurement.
{"formula": "PbP7", "space_group": "P2_1/c", "property": "relaxed structure and formation energy", "method": {"name": "r²SCAN", "program": "dft", "known_error": "On compounds other than oxides and halides in our tests, it missed measured formation enthalpies by 0.06 eV per atom and volumes by 1.6% on average. Its competing phases and elements may have used any of our builds. Put on one zero, their energies agreed within 0.13 meV per atom in nine of ten, but about one magnetic run in fifty ended in another state."}, "notes": ["A learned potential took the relaxation's first steps, and DFT finished it. No distortion of lower symmetry was looked for, except any that an order of spins or orbitals brings, so the crystal may be unstable against one.", "The values with spin–orbit coupling rest on a further run, with no atom moved. All the others leave it out. In our tests on four compounds of Pb, formation energies lay 0.12 eV per atom below measured enthalpies on average without the coupling, and 0.03 below with it.", "The hull is built from a list of measured and predicted phases of these elements, in the same method. Most of those were relaxed by a learned potential and then loosely by DFT, which in a few left the potential's cell as it was.", "Without spin–orbit coupling, which lowers free atoms of Tl, Pb, Bi and Po, the cohesive energy is too high.", "A label such as P1 counts that element's sites, in the structure's order.", "The formation energy is relative to fcc Pb and black P (measured enthalpies usually start from red P or else from white P, which lies higher).", "With spin–orbit coupling a gap in r²SCAN is usually too narrow, so it needn't be nearer the real one than the gap without."], "caution": "Some of these results are doubtful; see the notes after them.", "structure": {"cell": {"a": 9.772, "b": 6.874, "c": 12.757, "beta": 122.73}, "sites": [["Pb", "4e", 0.1979, 0.0182, 0.4368], ["P", "4e", 0.0397, 0.098, 0.8213], ["P", "4e", 0.0507, 0.0857, 0.0868], ["P", "4e", 0.2648, 0.571, 0.4032], ["P", "4e", 0.2954, 0.5499, 0.6882], ["P", "4e", 0.3616, 0.0694, 0.8002], ["P", "4e", 0.4004, 0.0845, 0.0878], ["P", "4e", 0.4134, 0.1215, 0.361]], "relaxed_in": "r²SCAN", "before_relaxation": {"source": "a calculated one from the Materials Project", "space_group": "P2_1/c", "cell": {"a": 9.753, "b": 6.879, "c": 12.714, "beta": 122.68}, "sites": [["Pb", "4e", 0.1983, 0.0185, 0.4378], ["P", "4e", 0.04, 0.0977, 0.8211], ["P", "4e", 0.0507, 0.0849, 0.087], ["P", "4e", 0.2647, 0.5702, 0.4027], ["P", "4e", 0.2951, 0.5496, 0.6885], ["P", "4e", 0.3626, 0.07, 0.8005], ["P", "4e", 0.4, 0.0833, 0.0878], ["P", "4e", 0.4136, 0.1216, 0.361]]}}, "values": {"formation_energy_eV_per_atom": -0.05, "energy_above_hull_meV_per_atom": 0, "cohesive_energy_eV_per_atom": 3.36, "band_gap_eV": 1.0, "gap_is_direct": false, "least_direct_gap_eV": 1.33, "density_g_per_cm3": 3.91, "volume_Å3_per_atom": 22.53, "magnetic_order": "none", "formation_energy_with_spin_orbit_eV_per_atom": -0.029, "band_gap_with_spin_orbit_eV": 0.89, "least_direct_gap_with_spin_orbit_eV": 1.2, "dimensions_of_bonding": 3, "is_polar": false, "nearest_neighbours_Å": {"P–P": 2.19, "Pb–P": 2.84}, "neighbours": {"Pb": "6 P at 2.84 to 3.38 Å [2 more P at 3.75 to 3.80 Å]", "P1": "2 P at 2.19 and 2.21 Å (92° apart) and 2 Pb at 2.93 and 3.01 Å", "P2, P4 and P5": "3 P at 2.20 to 2.23 Å", "P3 and P6": "3 P at 2.19 to 2.25 Å and 1 Pb at 3.22 to 3.31 Å", "P7": "2 P at 2.20 and 2.22 Å (105° apart) and 2 Pb at 2.84 and 3.38 Å"}, "lowest_mixture_of_other_formulas": [{"formula": "PbP4", "space_group": "C2/c", "share_of_atoms": 0.625, "formation_energy_eV_per_atom": -0.036, "structure_is_from": "OQMD"}, {"formula": "P", "space_group": "P2/c", "share_of_atoms": 0.375, "formation_energy_eV_per_atom": -0.02, "lies_below_the_elements_reference": true}], "energy_above_that_mixture_meV_per_atom": -21}, "notes_on_the_results": {"notes": ["Through its 6 P, Pb shares an edge with 1 Pb, and corners with 2 Pb (Pb–P–Pb 132°).", "Another structure of this formula, one built by analogy in space group P1, is large and not calculated here, and lies about 8 meV per atom below the crystal by learned potentials' estimate. That is too little for an estimate to count, so the energy above the hull may be too low. The estimate rests on a structure that a learned potential relaxed, and DFT didn't.", "The relaxed crystal is itself among the listed phases, one from the Materials Project, and the Materials Project or the COD lists a sample in its space group.", "No moments survive from a start with parallel spins.", "The band gap is indirect, from the zone-boundary point k = (0.5, 0, 0) to Γ. The least direct gap lies at a point near k = (0.12, 0.03, 0). Here k is in the reciprocal axes of the conventional cell.", "Spin–orbit coupling narrows the gap in r²SCAN little, if at all. In our tests on such compounds of Pb, Bi or Po, that gap was typically 20 to 30% narrower than HSE06's, which may itself be too wide."]}, "run_times": {"relaxation_and_ground_state": ["The learned potential PET-MAD, first guess at the structure, which DFT may not use (32 atoms): 16 s on 4 vCPUs (AMD EPYC).", "r²SCAN single point, 2 runs (32 atoms): 13 s (60 k-points) and 14 s (18 k-points, spin-polarised) on 16 vCPUs (AMD EPYC).", "r²SCAN single point (32 atoms, 12 k-points): 15 s on 4 vCPUs (AMD EPYC).", "r²SCAN relaxation (32 atoms, 18 k-points, 7 steps): 14 s on 16 vCPUs (AMD EPYC).", "r²SCAN single point with band energies, 5 runs (32 atoms, 18 k-points): from 9 s (bands at 10 k-points) to 23 s (bands at 44 k-points) on 16 vCPUs (AMD EPYC), summing to 71 s.", "r²SCAN+SOC single point with band energies, 2 runs (32 atoms, 12 k-points): 37 s (with a search for the band edges over many further k-points) and 67 s (bands at 13 k-points) on 16 vCPUs (AMD EPYC).", "Together these used 60 vCPU-minutes."]}}